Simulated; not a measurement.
{"formula": "Ba2Ir2Sn2N", "space_group": "C2/m", "property": "Bader charges", "method": {"name": "r²SCAN, with Bader's analysis of the density", "program": "our DFT code", "known_error": "In our tests on over 100 crystals, our DFT code's and VASP's mean charges of an element differed by 0.01 e in the median, and by about 0.3 e at most, in perchlorates, where our DFT code's match a calculation with all the electrons."}, "notes": ["A Bader charge is not an oxidation state: in a salt it's usually smaller, and in an alloy it also counts how the atoms share the space.", "Our own script averages the atoms' charges, and gives any maximum of the density on a bond between two like atoms of a non-metal or metalloid to those atoms.", "Electrons between the atoms, as in an electride, count as an atom's unless the density has a maximum there.", "The values leave out spin–orbit coupling."], "values": {"mean_charges_e": {"Ba": 1.32, "Ir": -0.83, "Sn": 0.09, "N": -1.14}, "mean_basin_volumes_Å3": {"Ba": 27.7, "Ir": 27.5, "Sn": 28.6, "N": 12.8}}, "structure": {"cell": {"a": 12.352, "b": 4.442, "c": 8.014, "beta": 124.89}, "sites": [["Ba", "4i", 0.4389, 0, 0.186], ["Ir", "4i", 0.1707, 0, 0.2296], ["Sn", "4i", 0.1936, 0, 0.5917], ["N", "2a", 0, 0, 0]], "relaxed_in": "r²SCAN", "starting_structure": "a calculated one from the Alexandria database"}, "ground_state": {"method": "r²SCAN", "program": "our DFT code", "energy_above_hull_meV_per_atom": 37, "magnetic_order": "none"}, "run_times": {"this_property": ["Our DFT code, r²SCAN single point with Bader charges (7 atoms, 480 k-points): 29 s on 4 vCPUs (AMD EPYC)."]}}